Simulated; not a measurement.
{"formula": "Ba2SrNpS6", "space_group": "P2_1/c", "property": "orbital make-up of the electronic states", "method": {"name": "r²SCAN+rVV10, with Löwdin's projections of the states", "program": "our DFT code", "known_error": "In our tests on 61 crystals, our DFT code and VASP agreed within 0.05 eV on a centre and 1 point on a share nine times in ten, but another choice of orbitals often changes a share by 10 to 60% of itself, and typically moves a centre by 0.1 eV, or by 0.3 for an early metal's d and 0.7 for a metal's p."}, "notes": ["Our DFT code projects the states on free atoms' orbitals, made orthogonal by Löwdin's method, and our own script averages over energy, so counts and shares are approximate.", "A shell's centre is the mean energy of the middle 80% of its filled states, over all its element's atoms, and its marks are the means around their 10% and 90% points. Its count includes its share of the bonds, so a formally empty shell has one too.", "Energies are from the valence-band top, and states are counted down to −12 eV, or −17 for Ba 5p, Np 6d and S 3p. A shell may have gaps between its marks, so its centre is a mean and needn't be a level. Weight in a distant band can pull a mark far out, and the centre too.", "In reality the 5f states of Np are much changed by spin–orbit coupling and by correlation, which are left out, so their figures are only a rough guide.", "The shares of the highest filled and the lowest empty state are means over any states that are degenerate with them. Those within 0.3 eV can differ, since a flatter band nearby can outweigh that state.", "The rest of the states lies in shells that aren't named, such as most elements' outer s, or in no orbital, as between the atoms. Most metals' empty p shells aren't projected on, so their neighbours' counts and shares take in part of that weight.", "The empty d shells of Ba and Sr are projected on for the shares, and not for the counts.", "The d shells of Ba, Sr and Np are wide enough to take in part of the neighbours' states, so their weight in the filled states can be too high.", "These states are calculated without spin–orbit coupling, which would split Ba 5p.", "The remaining notes are on the crystal's structure and ground state.", "A partly filled 5f shell has several states in r²SCAN, and a calculation can end in one that is up to 0.1 eV per atom above the lowest, with another gap and another ranking of the magnetic orders.", "The ground state's moments on neptunium are the spins alone, without the orbital moments that spin–orbit coupling brings. The real moments on neptunium, and their order, may be quite different, or they may vanish.", "r²SCAN puts the filled 5f levels of neptunium too high and the empty ones too low, so the real gap may be much wider than r²SCAN's.", "r²SCAN+rVV10 can choose the wrong magnetic order, or give one to a crystal that really has none."], "structure": {"cell": {"a": 7.173, "b": 7.62, "c": 12.626, "beta": 124.69}, "sites": [["Ba", "4e", 0.2708, 0.0723, 0.7491], ["Sr", "2a", 0, 0, 0], ["Np", "2d", 0.5, 0, 0.5], ["S", "4e", 0.1685, 0.029, 0.2674], ["S", "4e", 0.258, 0.6793, 0.0472], ["S", "4e", 0.3797, 0.2168, 0.0541]], "relaxed_in": "r²SCAN+rVV10", "starting_structure": "a calculated one from the Alexandria database"}, "values": {"filled_shells": {"Ba 5p": {"electrons_per_atom": 6.0, "centre_eV": -11.85, "lower_mark_eV": -12.3, "upper_mark_eV": -10.7}, "Np 6d": {"electrons_per_atom": 2.8, "centre_eV": null, "lower_mark_eV": null, "upper_mark_eV": -1.9}, "Np 5f": {"electrons_per_atom": 3.9, "centre_eV": -1.02, "lower_mark_eV": -1.6, "upper_mark_eV": -0.6}, "S 3p": {"electrons_per_atom": 4.9, "centre_eV": -1.44, "lower_mark_eV": -2.6, "upper_mark_eV": -0.3}}, "shares_within_0.3_eV_of_the_valence_band_top_percent": {"S 3p": 91, "Ba 5d": 4, "Np 5f": 2, "Sr 4d": 1, "the rest": 2}, "shares_within_0.3_eV_of_the_conduction_band_bottom_percent": {"Np 5f": 70, "S 3p": 22, "Ba 5d": 2, "Sr 4d": 2, "the rest": 3}, "shares_of_the_highest_filled_state_percent": {"S 3p": 94, "Ba 5d": 3, "the rest": 2}, "shares_of_the_lowest_empty_state_percent": {"Np 5f": 61, "S 3p": 27, "Ba 5d": 2, "Sr 4d": 2, "the rest": 7}}, "ground_state": {"method": "r²SCAN+rVV10", "program": "our DFT code", "energy_above_hull_meV_per_atom": 98, "magnetic_order": "antiferromagnetic"}, "notes_on_the_results": {"notes": ["Part of Np 6d lies far down, among the s bands, which pull its lower mark down to −11.5 eV, and can pull its centre too, which comes out at −4.22 eV, so neither is given as a value.", "The highest energy at which Ba 5p holds most of the states is −11.68 eV, with no empty range between that and the next filled states."]}, "run_times": {"this_property": ["Our DFT code, r²SCAN+rVV10 single point with density of states, 2 runs (40 atoms, 36 k-points, 200-point k-mesh for the density of states, spin-polarised): 8.5 min each on 16 vCPUs (Intel Xeon).", "Of these, the runs added for the analysis of the shells (methods run: r²SCAN+rVV10) used 2.3 vCPU-hours.", "Of these, the runs added for the analysis of the band edges (methods run: r²SCAN+rVV10) used 2.3 vCPU-hours.", "A calculation may also rest on runs that weren't added for it."]}}